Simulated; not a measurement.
{"formula": "CaV2O6", "space_group": "P-31m", "property": "effective masses", "method": {"name": "r²SCAN without spin–orbit coupling or phonons, as the bare bands' conductivity masses, averaged over each edge's carriers at 300 K", "program": "The DFT code and BoltzTraP2 26.3.1"}, "notes": ["A carrier's mass is the harmonic mean over directions.", "The distance to the next band is the least at one k-point, among the states within 0.1 eV of the edge.", "Values are capped at 50 mₑ. A heavier mass is only rough, and the interpolation's noise can make it far too light.", "Coordinates of k are in the reciprocal axes of the conventional cell.", "The remaining notes are on the crystal's structure and ground state.", "In our tests on thirteen oxides of pentavalent V, the gap in r²SCAN was from 13% narrower than the measured one to 30% wider, and more often wider."], "caution": "Some of these results are doubtful; see the notes after them.", "structure": {"cell": {"a": 4.924, "c": 5.025}, "sites": [["Ca", "1a", 0, 0, 0], ["V", "2d", "1/3", "2/3", 0.5], ["O", "6k", 0.3786, 0, 0.2923]], "relaxed_in": "r²SCAN", "starting_structure": "a calculated one from the Open Quantum Materials Database"}, "values": {"electron_mass_mₑ": 3.2, "electron_masses_by_direction_mₑ": {"in the ab plane": 2.2, "along c": "over 50"}, "electron_density_of_states_mass_mₑ": 11, "effective_density_of_conduction_states_at_300_K_per_cm3": 8.9e+20, "conduction_bottom_at": "near k = (0.33, 0.33, 0.21)", "distance_to_the_next_conduction_band_eV": 0.37, "hole_mass_mₑ": 2.1, "hole_masses_by_direction_mₑ": {"in the ab plane": 2.4, "along c": 1.7}, "hole_density_of_states_mass_mₑ": 5.9, "effective_density_of_valence_states_at_300_K_per_cm3": 3.6e+20, "valence_top_at": "near k = (0.33, 0, 0)", "distance_to_the_next_valence_band_eV": 0.03}, "ground_state": {"method": "r²SCAN", "program": "dft", "energy_above_hull_meV_per_atom": 88, "magnetic_order": "none"}, "notes_on_the_results": {"notes": ["Electrons, whose edge lies at a point near k = (0.33, 0.33, 0.21): 2.17 mₑ in the ab plane and 180 along c, with a harmonic mean of 3.24. Their density-of-states mass, with all bands and valleys, is 10.8 mₑ. At the edge's own wavevector, the next band lies 0.62 eV higher. Among the states within 0.1 eV of the edge, that vertical distance falls to about 0.37 eV.", "The remaining notes are on the crystal's structure and ground state.", "The crystal lies 88 meV per atom above another structure of this formula, one from the Materials Project in space group C2/m."], "on_the_method": {"known_error": "We have no test on bands as narrow as its electrons', whose masses depend strongly on the functional, and whose real carriers often hop as small polarons, while in our tests the holes' masses of nine semiconductors were 13% off HSE06's."}}, "run_times": {"this_property": ["r²SCAN single point with band energies, 3 runs (9 atoms, 96 k-points): from 8 s (bands at 2 k-points) to 11 s (bands at 137 k-points) on 4 vCPUs (AMD EPYC), summing to 29 s.", "r²SCAN single point with band energies, 3 runs (9 atoms, 96 k-points): from 8 s to 9 s (both of those: bands at 320 k-points) on 16 vCPUs (AMD EPYC), summing to 26 s.", "BoltzTraP2, band interpolation and Boltzmann transport (9 atoms, 7 bands, 465 irreducible k-points): 12 s on 4 vCPUs (AMD EPYC).", "Together these used 9.7 vCPU-minutes."]}}